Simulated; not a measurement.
{"formula": "FeSbO4", "space_group": "Cmmm", "property": "electric field gradients and quadrupole couplings", "method": {"name": "r²SCAN+U (U = 2.5 eV on Fe)", "program": "dft", "known_error": "In our tests on 74 crystals, none a known magnet or with a U, 83 quadrupole couplings lay typically 10% from the measured ones, but small ones can be far off, and in four salts with nearly degenerate d orbitals Fe's Mössbauer splittings were mostly 1.6 to 3 times too large."}, "notes": ["The gradients are for atoms at rest. Vzz is the tensor's principal value of largest size. A coupling is the size of eQVzz/h, for the isotope's tabulated quadrupole moment Q (Stone, IAEA, INDC(NDS)-0833, 2021). A site's number counts its element's sites in the structure's order.", "Spin–orbit coupling is left out, which can move the gradients at and beside Sb. In our tests it moved some heavy elements' by next to nothing, and Bi's in Bi₂Se₃ by over half.", "The gradients are those of the magnetic state, whose order, uneven filling of the orbitals or slight distortion can give a site a gradient or an asymmetry that the structure's symmetry forbids. Where it makes a site's atoms differ, the largest is given. An NQR line leaves out the hyperfine field of that order, which would split it.", "The remaining notes are on the crystal's structure and ground state.", "In our tests on oxides, the gap in r²SCAN with a U missed measured ones by 0.5 eV on average, and was about as often too wide as too narrow.", "r²SCAN+U can choose the wrong magnetic order, or give one to a crystal that really has none."], "caution": "Some of these results are doubtful; see the notes after them.", "values": {"sites": {"Fe": {"Vzz_1e21_V_per_m2": -3.35, "asymmetry": 0.82}, "Sb": {"Vzz_1e21_V_per_m2": 10.8, "asymmetry": 0.85, "Vzz_axis": "along b", "isotope": "121Sb", "quadrupole_coupling_size_MHz": 142, "highest_NQR_line_MHz": 38.5}, "O1": {"Vzz_1e21_V_per_m2": 8.95, "asymmetry": 0.86, "isotope": "17O", "quadrupole_coupling_size_MHz": 5.54, "highest_NQR_line_MHz": 1.5}, "O2": {"Vzz_1e21_V_per_m2": -11.7, "asymmetry": 0.4, "isotope": "17O", "quadrupole_coupling_size_MHz": 7.27, "highest_NQR_line_MHz": 2.12}}}, "structure": {"cell": {"a": 6.452, "b": 6.693, "c": 3.091}, "sites": [["Fe", "2a", 0, 0, 0], ["Sb", "2c", 0.5, 0, 0.5], ["O", "4h", 0.1968, 0, 0.5], ["O", "4i", 0, 0.3075, 0]], "relaxed_in": "r²SCAN+U (U = 2.5 eV on Fe)", "starting_structure": "a calculated one from the Materials Project"}, "ground_state": {"method": "r²SCAN+U", "program": "dft", "energy_above_hull_meV_per_atom": 0, "magnetic_order": "antiferromagnetic"}, "notes_on_the_results": {"notes": ["By Löwdin's projections, Sb's p orbital along the axis of Vzz holds 0.57 electrons, and the two across it 0.59 each on average. These counts move charge from anions to cations, so they compare only between sites with like neighbours, and to about 0.03 electron. In our tests an imbalance of under 0.2 electron followed the gradient poorly.", "Where the asymmetry is near 1, Vzz's sign and axis say little."]}, "run_times": {"this_property": ["r²SCAN+U single point with electric field gradients (12 atoms, 288 k-points, spin-polarised): 16 s on 16 vCPUs (AMD EPYC).", "r²SCAN+U single point (12 atoms, 288 k-points, spin-polarised): 17 s on 16 vCPUs (AMD EPYC).", "Together these used 8.8 vCPU-minutes."]}}